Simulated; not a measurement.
{"formula": "TiSi2", "space_group": "Cmcm", "property": "dilute substitutional solute", "of": {"solute": "In"}, "method": {"name": "r²SCAN supercell, relaxed in a fixed cell and corrected for its strain", "program": "dft", "known_error": "In pure non-magnetic metals, plain r²SCAN missed 22 measured heats of solution by 0.13 eV on average and up to 0.5, 32 changes of volume by 0.6 Å³ and up to 3.8, with transition metals' the worst, and 18 bindings with a vacancy by 0.07 eV and up to 0.2, and all three heats at saturation were 0.3 to 0.7 eV too high; no compound was checked."}, "notes": ["One atom of In took the place of one of Si or Ti in a supercell of 54 atoms that repeats every 9.3 Å, and the atoms were relaxed in the fixed cell. Each of three unlike sites was calculated.", "No site between the atoms was calculated. Each relaxation kept its starting symmetry, so a lower form with less would have been missed. Zero-point motion and the entropy of vibrations are left out.", "An element's sites are numbered in the order in which the structure lists them."], "caution": "Some of these results are doubtful; see the notes after them.", "structure": {"cell": {"a": 3.526, "b": 13.509, "c": 3.567}, "sites": [["Ti", "4c", 0, 0.1032, 0.25], ["Si", "4c", 0, 0.4417, 0.25], ["Si", "4c", 0, 0.7503, 0.25]], "relaxed_in": "r²SCAN", "starting_structure": "a calculated one from the Materials Project"}, "values": {"replaces": "Si", "site": ["Si", "4c", 0, 0.7503, 0.25], "heat_of_solution_from_its_element_eV": 1.15, "chemical_potential_of_the_replaced_atom_for_that_heat_from_its_element_eV": -0.05, "heat_of_solution_at_saturation_eV": 1.15, "change_of_volume_Å3_per_solute_atom": 9.6}, "ground_state": {"method": "r²SCAN", "program": "dft", "energy_above_hull_meV_per_atom": 0, "magnetic_order": "none"}, "notes_on_the_results": {"notes": ["Its heat of solution on Si2 is 1.15 eV, counted from tetragonal In (space group I4/mmm). That is for the growth of the host that favours the solute most, with a chemical potential, counted from the element at 0 K, of −0.05 eV for Si, in equilibrium with solid TiSi from the Materials Project. It would be 1.42 eV on Si1 and 4.19 eV on Ti, in the growth that favours each. None of the compounds of In that were calculated would form first in that growth, so the heat at saturation is the same. The higher that is, the less dissolves.", "Relaxing moves the nearest atoms: 4 Si by 0.10 Å outwards on average; 4 Ti by 0.09 Å outwards on average. By the cell's stress and the host's bulk modulus, each atom of In would swell the crystal by 9.6 Å³, or 68% of a mean atom's volume. For the fixed cell's strain, 0.04 eV has been taken off its energy there. For so large a misfit, larger cells changed the heats by up to 0.2 eV in our tests. No moment was put on the solute."]}, "run_times": {"this_property": ["Choice of a supercell: 3 s on 16 vCPUs (AMD EPYC).", "r²SCAN single point, 9 runs: from 13 s (6 atoms, 1,800 k-points) to 4.6 min (54 atoms, 200 k-points) on 16 vCPUs, summing to 12 min.", "r²SCAN relaxation in a fixed cell, 6 runs (54 atoms, 3×3×3 k-mesh): from 20 s (4 steps) to 44 s (5 steps) on 16 vCPUs (AMD EPYC), summing to 3.1 min.", "Together these used 3.9 vCPU-hours.", "Its runs, timed or not, include those on the perfect crystal, but not any shared ones behind its elements' energies and its competing phases."]}}